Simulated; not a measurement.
{"conductor": "Cu (fcc)", "boundary": "Σ11 (113)[1-10] symmetric tilt boundary", "disorientation_deg": 50.5, "guest": "F", "series": ["The resistance that guests add to the Σ11 (113)[1-10] symmetric tilt boundary of Cu (fcc)", "The resistance that F adds to conductors' grain boundaries"], "method": "Landauer transmission at zero bias between two semi-infinite perfect crystals, from plane-wave PAW DFT in our DFT code, in r²SCAN, PBEsol and LAK (the meta-GGA of Lebeda, Aschebrock and Kümmel), all on one structure. The junction's potential comes from a slab of 90 atoms, with about 15 Å or more of each crystal, k-points that span 38 Å or more, a Gaussian smearing of 0.1 eV and no search for lower electronic states. Each crystal's potential comes from a bulk run of its own. The plane waves fade out smoothly around 570 eV in r²SCAN, 510 eV in PBEsol and 570 eV in LAK. The conductance per area, G, is averaged over the electrons' energies at 300 K, with the atoms at rest, and is summed over 534 inequivalent k-points in r²SCAN, which the program refined. With G₁ and G₂ the perfect crystals' ballistic conductances, the specific resistance is 1/G − (1/G₁ + 1/G₂)/2, a formula that takes the arriving electrons' directions to be randomised. 1 fΩ m² is 10⁻¹⁵ Ω m². Those sizes and methods are of the cell with 4.72 guests per nm². The clean boundary has the same cutoffs, in its own repeat.", "structure_found_by": "The clean boundary is flat, ordered and at 0 K. 2,376 trials on interatomic potentials, ranked by the learned potential PET-MAD, proposed its forms. r²SCAN relaxed the best in a periodic bicrystal, whose boundaries are about 12 Å apart, and this is the lowest that ended soundly, or the simplest that ties with it. It was then set between two perfect crystals at r²SCAN's lattice, which were held at the offset of that bicrystal's grains, and r²SCAN relaxed the 18 Å between them again, in a slab with about 7 Å or more of each. At 1.18 guests per nm², a learned potential proposed the guest's sites, r²SCAN relaxed 6 of them, and the lowest sound one was taken. Each denser cell starts from that site in a smaller repeat, with no new search, so it needn't be the lowest form at its coverage, and whether it would form wasn't calculated. Every cell was relaxed as a bicrystal with guests at one of its two boundaries, whose grains could part and slide, and then between perfect crystals as the clean one was. The guests are an ordered array, and not a random one. The dilute guest had no moment over 0.1 μB, so no cell has spin.", "tests": "On 15 ordered grain boundaries in 11 conductors, 25 Å of each crystal in the slab changed the resistance by at most 0.5%. Relaxing a region about 10 Å thicker around each of those boundaries changed its resistance by at most 2%. As a second code, SIESTA with TBtrans repeated 200 of our smaller ordered boundaries in PBEsol, on the same structures and by the same formula. Of those, 95 had a guest, and 183 were drawn at random. It gave no result on 2 more. Our DFT code's whole resistance differed from SIESTA's by a median 1.3%, and by at most 20%. In seven null tests, in which the guest was the host's own atom in a shaken supercell, the resistance came within 1.5% of the clean boundary's, and our margin for a real change is twice that. Without the refined run, what the guests add in the main method moved by a median 0.2% of the clean boundary's resistance, and by at most 3%, in 51 cells of 19 cases. A null test at copper's coherent twin was then 3.6% off, so without that run the margin is 7% at a boundary that reflects under a tenth.", "lab_check": "We found no usable measurement of what a known amount of an impurity adds to a boundary's resistance. On elemental metals' clean boundaries this method missed its lab check, as in earlier studies, since real polycrystals resisted up to several times as much.", "the_dilute_site": {"about": "In r²SCAN, PBEsol and RPBE, on r²SCAN's structures, scaled to each method's lattice, at a fixed length and at 0 K. A negative energy favours the boundary over the guest's lowest site in the bulk. In 20 tests, twice the area moved such an energy by about 0.04 eV on average (3 to 6% of the mean size), and by 0.2 eV at most. The lab check above isn't of these energies.", "sort": "in place of Cu", "distance_from_the_boundary's_plane_A": 0.91, "segregation_energy_eV": {"r²SCAN": -0.47, "PBEsol": -0.43, "RPBE": -0.4}}, "by_coverage": [{"guests_per_nm2": 1.18, "guests'_spacing_along_their_rows_and_between_those_A": [9.8, 8.7], "doubts": ["Some of these results are doubtful; see the notes after them."], "results": {"r²SCAN": {"specific_resistance_fOhm_m2": 0.17, "conductance_per_fOhm_m2": 0.9504, "perfect_crystal's_ballistic_conductance_per_fOhm_m2": 1.13, "percent_of_channels_reflected": 16.2, "program's_estimate_of_the_k_sum's_error_in_the_conductance_percent": 0.5}, "PBEsol": {"specific_resistance_fOhm_m2": 0.168, "conductance_per_fOhm_m2": 0.9543, "perfect_crystal's_ballistic_conductance_per_fOhm_m2": 1.14, "percent_of_channels_reflected": 16.0, "program's_estimate_of_the_k_sum's_error_in_the_conductance_percent": 0.4}, "LAK": {"specific_resistance_fOhm_m2": 0.174, "conductance_per_fOhm_m2": 0.945, "perfect_crystal's_ballistic_conductance_per_fOhm_m2": 1.13, "percent_of_channels_reflected": 16.5, "program's_estimate_of_the_k_sum's_error_in_the_conductance_percent": 0.5}}, "clean_boundary's_specific_resistance_fOhm_m2": {"r²SCAN": 0.065, "PBEsol": 0.0651, "LAK": 0.067}, "added_resistance_fOhm_m2": {"r²SCAN": 0.105, "PBEsol": 0.103, "LAK": 0.107}, "added_as_percent_of_the_clean": {"r²SCAN": 162, "PBEsol": 158, "LAK": 160}, "agreement": "All 3 methods with a value have it raise the resistance, by 158% to 162%.", "in_r²SCAN": {"guest's_neighbours_within_1.25_times_its_shortest_bonds_A": {"Cu": [2.09, 2.14, 2.33, 2.33, 2.62, 2.62]}, "widening_over_the_clean_boundary_A": -0.01, "grains'_slide_from_the_start_A": 0.0, "largest_change_in_a_distance_under_3.5_A_from_the_start_A": 0.01, "guest's_Bader_charge_e": -0.76}, "notes_on_the_results": {"doubts": ["In r²SCAN and PBEsol and LAK this cell or the clean one lacks the second, refined self-consistent run, so their difference is less sure."]}}, {"guests_per_nm2": 3.14, "guests'_spacing_along_their_rows_and_between_those_A": [5.7, 5.6], "doubts": ["Some of these results are doubtful; see the notes after them."], "results": {"r²SCAN": {"specific_resistance_fOhm_m2": 0.377, "conductance_per_fOhm_m2": 0.7942, "perfect_crystal's_ballistic_conductance_per_fOhm_m2": 1.13, "percent_of_channels_reflected": 30.0, "program's_estimate_of_the_k_sum's_error_in_the_conductance_percent": 0.3}, "PBEsol": {"specific_resistance_fOhm_m2": 0.366, "conductance_per_fOhm_m2": 0.803, "perfect_crystal's_ballistic_conductance_per_fOhm_m2": 1.14, "percent_of_channels_reflected": 29.4, "program's_estimate_of_the_k_sum's_error_in_the_conductance_percent": 0.3}, "LAK": {"specific_resistance_fOhm_m2": 0.386, "conductance_per_fOhm_m2": 0.788, "perfect_crystal's_ballistic_conductance_per_fOhm_m2": 1.13, "percent_of_channels_reflected": 30.4, "program's_estimate_of_the_k_sum's_error_in_the_conductance_percent": 0.4}}, "clean_boundary's_specific_resistance_fOhm_m2": {"r²SCAN": 0.065, "PBEsol": 0.0651, "LAK": 0.067}, "added_resistance_fOhm_m2": {"r²SCAN": 0.312, "PBEsol": 0.3, "LAK": 0.319}, "added_as_percent_of_the_clean": {"r²SCAN": 480, "PBEsol": 461, "LAK": 475}, "agreement": "All 3 methods with a value have it raise the resistance, by 461% to 480%.", "in_r²SCAN": {"guest's_neighbours_within_1.25_times_its_shortest_bonds_A": {"Cu": [2.11, 2.16, 2.34, 2.35, 2.6, 2.6]}, "widening_over_the_clean_boundary_A": -0.03, "grains'_slide_from_the_start_A": 0.03, "largest_change_in_a_distance_under_3.5_A_from_the_start_A": 0.16, "guest's_Bader_charge_e": -0.76}, "notes_on_the_results": {"doubts": ["In r²SCAN and PBEsol and LAK this cell or the clean one lacks the second, refined self-consistent run, so their difference is less sure."]}}, {"guests_per_nm2": 4.72, "guests'_spacing_along_their_rows_and_between_those_A": [4.4, 4.8], "doubts": ["Some of these results are doubtful; see the notes after them."], "results": {"r²SCAN": {"specific_resistance_fOhm_m2": 0.557, "conductance_per_fOhm_m2": 0.695, "perfect_crystal's_ballistic_conductance_per_fOhm_m2": 1.13, "percent_of_channels_reflected": 38.7, "program's_estimate_of_the_k_sum's_error_in_the_conductance_percent": 0.4}, "PBEsol": {"specific_resistance_fOhm_m2": 0.54, "conductance_per_fOhm_m2": 0.7039, "perfect_crystal's_ballistic_conductance_per_fOhm_m2": 1.14, "percent_of_channels_reflected": 38.0, "program's_estimate_of_the_k_sum's_error_in_the_conductance_percent": 0.4}, "LAK": {"specific_resistance_fOhm_m2": 0.567, "conductance_per_fOhm_m2": 0.6892, "perfect_crystal's_ballistic_conductance_per_fOhm_m2": 1.13, "percent_of_channels_reflected": 39.1, "program's_estimate_of_the_k_sum's_error_in_the_conductance_percent": 0.3}}, "clean_boundary's_specific_resistance_fOhm_m2": {"r²SCAN": 0.065, "PBEsol": 0.0651, "LAK": 0.067}, "added_resistance_fOhm_m2": {"r²SCAN": 0.492, "PBEsol": 0.475, "LAK": 0.5}, "added_as_percent_of_the_clean": {"r²SCAN": 757, "PBEsol": 730, "LAK": 747}, "agreement": "All 3 methods with a value have it raise the resistance, by 730% to 757%.", "in_r²SCAN": {"guest's_neighbours_within_1.25_times_its_shortest_bonds_A": {"Cu": [2.11, 2.12, 2.28, 2.35, 2.51]}, "widening_over_the_clean_boundary_A": -0.08, "grains'_slide_from_the_start_A": 0.04, "largest_change_in_a_distance_under_3.5_A_from_the_start_A": 0.16, "guest's_Bader_charge_e": -0.76}, "notes_on_the_results": {"doubts": ["In r²SCAN and PBEsol and LAK this cell or the clean one lacks the second, refined self-consistent run, so their difference is less sure."]}}], "the_boundary": {"about": "In r²SCAN, for the clean boundary in the periodic bicrystal. A bond joins atoms within 3.05 Å. An atom is disturbed if its neighbours lie, as a root mean square, over a tenth of the shortest bond from their places in either grain.", "lattice_constants_A": [3.576, 3.576, 3.576], "energy_J_m2": 0.348, "excess_volume_A3_per_A2": 0.14, "repeat's_area_A2": 10.6, "the_boundary's_plane_is": "a mirror", "disturbed_atoms_per_nm2": 28.3, "net_bonds_missing_per_nm2": 9.4, "shortest_distances_A": {"bicrystal": {"Cu–Cu": 2.39}, "bulk": {"Cu–Cu": 2.53}}}, "structure_at_4.72_guests_per_nm2": {"guest's_place_among_the_atoms_between_counted_from_0": 15, "repeat_in_the_plane_A": [[5.0567, 0.0, 0.0], [-1.2642, 4.1928, 0.0]], "lower_crystal": {"fills_the_heights_below_A": 2.762, "vectors_A": [[-2.5284, 0.0, 0.0], [1.2642, -4.1928, 0.0], [1.2642, -1.9058, 1.0781]], "atoms_A": [["Cu", 4.442, 3.24, 6.535]]}, "atoms_between_A": [["Cu", 3.179, 0.573, 3.295], ["Cu", 0.65, 0.574, 3.291], ["Cu", 3.179, 2.861, 4.375], ["Cu", 0.652, 2.861, 4.371], ["Cu", 4.446, 0.953, 5.449], ["Cu", 1.915, 0.954, 5.446], ["Cu", -0.61, 3.23, 6.511], ["Cu", 1.916, 3.237, 6.527], ["Cu", 0.653, 1.316, 7.616], ["Cu", 3.18, 1.324, 7.619], ["Cu", 0.655, 3.607, 8.658], ["Cu", 3.184, 3.598, 8.671], ["Cu", 1.887, 1.751, 9.768], ["Cu", 4.468, 1.727, 9.771], ["Cu", -0.595, 3.978, 10.77], ["F", 3.099, 0.324, 11.066], ["Cu", 0.605, 2.058, 11.995], ["Cu", 3.18, 2.196, 12.027], ["Cu", 1.869, 3.992, 13.121], ["Cu", -0.648, 4.0, 13.184], ["Cu", 1.878, 1.727, 14.167], ["Cu", 4.408, 1.728, 14.197], ["Cu", 3.128, 3.637, 15.282], ["Cu", 0.625, 3.642, 15.289], ["Cu", 0.614, 1.353, 16.352], ["Cu", 3.142, 1.36, 16.357], ["Cu", -0.651, 3.261, 17.428], ["Cu", 1.878, 3.258, 17.44], ["Cu", 1.879, 0.976, 18.514], ["Cu", 4.406, 0.974, 18.516], ["Cu", 0.612, 2.884, 19.584], ["Cu", 3.145, 2.884, 19.588], ["Cu", 0.615, 0.599, 20.668], ["Cu", 3.142, 0.597, 20.669]], "upper_crystal": {"fills_the_heights_above_A": 21.201, "vectors_A": [[2.5284, 0.0, 0.0], [-1.2642, 4.1928, 0.0], [-1.2642, 1.9058, 1.0781]], "atoms_A": [["Cu", 1.88, 0.981, 18.506]]}}, "run_times": ["r²SCAN relaxation between two leads, in our DFT code (29 atoms): 22 s on 16 vCPUs (AMD EPYC).", "r²SCAN relaxation of a bicrystal and its third vector, in our DFT code, 2 runs (176 atoms): 10 to 16 s each on one H200.", "r²SCAN relaxation between two leads, in our DFT code (232 atoms): 432 s on 32 vCPUs (AMD EPYC).", "r²SCAN transmission in our DFT code (360 atoms): 570 s on one H100.", "PBEsol transmission in our DFT code (360 atoms): 505 s on one H100.", "LAK transmission in our DFT code (360 atoms): 503 s on one H100.", "r²SCAN transmission in our DFT code (45 atoms): 603 s on 16 vCPUs (Intel Xeon).", "PBEsol transmission in our DFT code (45 atoms): 546 s on 16 vCPUs (AMD EPYC).", "LAK transmission in our DFT code (45 atoms): 633 s on 16 vCPUs (AMD EPYC).", "r²SCAN relaxation of a bicrystal and its third vector, in our DFT code, 4 runs (44 to 66 atoms): 46 to 187 s each on 16 vCPUs (AMD EPYC, Intel Xeon).", "r²SCAN relaxation between two leads, in our DFT code, 2 runs (58 to 87 atoms): 10 to 13 s each on one H200.", "r²SCAN transmission in our DFT code, 2 runs (90 to 135 atoms): 1,588 to 1,626 s each on 32 vCPUs (AMD EPYC, Intel Xeon).", "PBEsol transmission in our DFT code, 2 runs (90 to 135 atoms): 978 to 3,460 s each on 32 vCPUs (Intel Xeon).", "LAK transmission in our DFT code, 2 runs (90 to 135 atoms): 1,677 to 3,557 s each on 32 vCPUs (Intel Xeon)."]}